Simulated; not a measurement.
{"formula": "ScRuSi2", "space_group": "Pnma", "property": "relaxed structure and formation energy", "method": {"name": "r²SCAN", "program": "dft", "known_error": "On alloys and other crystals with few anions or none in our tests, it missed measured formation enthalpies by 0.05 eV per atom and volumes by 1.5% on average. Its competing phases and elements may have used any of our builds. Put on one zero, their energies agreed within 0.13 meV per atom in nine of ten, but about one magnetic run in fifty ended in another state."}, "notes": ["A learned potential took the relaxation's first steps, and DFT finished it. No distortion of lower symmetry was looked for, except any that an order of spins or orbitals brings, so the crystal may be unstable against one.", "The hull is built from a list of measured and predicted phases of these elements, in the same method. Most of those were relaxed by a learned potential and then loosely by DFT, which in a few left the potential's cell as it was.", "In our tests the cohesive energies of 22 transition metals missed by 0.4 eV per atom on average, and a compound carries its elements' errors in proportion.", "The states at the Fermi level are averaged over about 0.1 eV.", "A label such as Si1 counts that element's sites, in the structure's order.", "The formation energy is relative to hcp Sc (ferromagnetic in r²SCAN, unlike the real metal; the moments lower that metal by about 40 meV per Sc atom), hcp Ru and diamond Si.", "Our list of phases has no other structure of this formula, so none was compared."], "values": {"formation_energy_eV_per_atom": -0.785, "energy_above_hull_meV_per_atom": 62, "cohesive_energy_eV_per_atom": 5.7, "band_gap_eV": 0.0, "states_at_fermi_level_per_eV_per_atom": 0.51, "unenhanced_sommerfeld_coefficient_mJ_per_K2_per_mol_of_atoms": 1.21, "density_g_per_cm3": 5.44, "volume_Å3_per_atom": 15.43, "magnetic_order": "none", "dimensions_of_bonding": 3, "is_polar": false, "nearest_neighbours_Å": {"Ru–Si": 2.37, "Sc–Si": 2.77}, "neighbours": {"Sc": "7 Si (2 at 2.77, 2 at 2.82 and 3 at 2.83 Å), 5 Ru (1 at 2.86, 2 at 2.97 and 2 at 3.13 Å) and 2 Sc at 3.42 Å", "Ru": "5 Si at 2.37 to 2.48 Å, 5 Sc (1 at 2.86, 2 at 2.97 and 2 at 3.13 Å) and 2 Ru at 2.99 Å [distorted cuboctahedron]", "Si1": "3 Ru (2 at 2.37 and 1 at 2.48 Å), 3 Si (1 at 2.52 and 2 at 2.78 Å) and 3 Sc at 2.83 Å", "Si2": "2 Ru at 2.45 and 2.47 Å, 3 Si (1 at 2.52 and 2 at 2.78 Å) and 4 Sc (2 at 2.77 and 2 at 2.82 Å)"}, "lowest_mixture_of_other_formulas": [{"formula": "Sc2Ru3Si4", "space_group": "C2/c", "share_of_atoms": 0.562, "formation_energy_eV_per_atom": -0.931}, {"formula": "ScSi", "space_group": "Cmcm", "share_of_atoms": 0.25, "formation_energy_eV_per_atom": -0.87, "structure_is_from": "the Materials Project"}, {"formula": "RuSi2", "space_group": "Cmce", "share_of_atoms": 0.188, "formation_energy_eV_per_atom": -0.566, "structure_is_from": "the Materials Project"}], "energy_above_that_mixture_meV_per_atom": 62}, "structure": {"cell": {"a": 6.376, "b": 4.011, "c": 9.652}, "sites": [["Sc", "4c", 0.2258, 0.25, 0.1852], ["Ru", "4c", 0.091, 0.25, 0.9023], ["Si", "4c", 0.247, 0.25, 0.4786], ["Si", "4c", 0.4661, 0.25, 0.838]], "relaxed_in": "r²SCAN", "before_relaxation": {"source": "a calculated one from the Alexandria database", "space_group": "Pnma", "cell": {"a": 6.395, "b": 4.027, "c": 9.681}, "sites": [["Sc", "4c", 0.227, 0.25, 0.1857], ["Ru", "4c", 0.091, 0.25, 0.9022], ["Si", "4c", 0.2445, 0.25, 0.4791], ["Si", "4c", 0.4658, 0.25, 0.838]]}}, "notes_on_the_results": {"notes": ["No lower state came from starting with parallel or opposed spins."]}, "run_times": {"relaxation_and_ground_state": ["The learned potential PET-MAD, first guess at the structure, which DFT may not use (16 atoms): 9 s on 4 vCPUs (Intel Xeon).", "r²SCAN single point, 3 runs (16 atoms): from 13 s (36 k-points, spin-polarised) to 16 s (140 k-points, light settings) on 4 vCPUs (AMD EPYC), summing to 42 s.", "r²SCAN single point, 9 runs: from 8 s (16 atoms, 140 k-points, spin-polarised, light settings) to 31 s (32 atoms, 72 k-points, spin-polarised, light settings) on 16 vCPUs (AMD EPYC), summing to 2.1 min.", "r²SCAN relaxation (16 atoms, 168 k-points, 7 steps): 17 s on 16 vCPUs (AMD EPYC).", "r²SCAN single point with band energies (16 atoms, 192 k-points, bands at 186 k-points): 15 s on 16 vCPUs (AMD EPYC).", "Together these used 46 vCPU-minutes."]}}